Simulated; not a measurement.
{"formula": "Ti2Pt2GaSb", "space_group": "I-42d", "property": "lattice thermal conductivity", "of": {"temperature_K": 300}, "method": {"name": "the phonons' Boltzmann equation with three-phonon, four-phonon and isotope scattering, and wave-like tunnelling between branches, on forces from r²SCAN", "program": "The DFT code, phono3py 4.13 and FourPhonon 1.3, with our own scripts for the force constants", "known_error": "In our test of r²SCAN near 300 K on 44 crystals that are bonded in three dimensions, it lay typically 13% above single crystals' measured values and 50% above polycrystals', and one in ten was off by a factor of 2."}, "notes": ["The conductivity is a mean over directions, for the perfect lattice as it is at 0 K, whether or not that survives to this temperature.", "The force constants were fitted to the forces in 118 randomly displaced supercells, with Born charges found by perturbation theory with r²SCAN.", "The strongest bonds set the cubic forces' share, which says little of a loosely held atom.", "The carriers' medians are weighted by the heat that each mode carries, and that of the free path needn't be the product of the other two. These medians follow whichever modes still carry the heat, so more scattering can raise them.", "Branches are counted from the lowest at each wavevector.", "The phonons' mesh has 810 wavevectors, and a listed mode's share of the heat is that of all its equivalent wavevectors together. The modes nearest Γ also stand for the longer waves that the mesh misses, so their shares, and those of the lowest frequencies, depend on the mesh.", "Tunnelling between branches is in the conductivity, and is left out of the shares of the heat and of the medians.", "The crystal is taken as perfectly ordered, and any mixing of its elements on one kind of site, as in a solid solution, would usually lower the conductivity, and greatly if their masses differ widely.", "Wavevectors q are in the reciprocal axes of the conventional cell.", "The values leave out spin–orbit coupling.", "The remaining notes are on the crystal's structure and ground state.", "In an intermetallic compound, boride, carbide or silicide of a transition metal, the gap in r²SCAN can be too wide as well as too narrow.", "With spin–orbit coupling a gap in r²SCAN is usually too narrow, so it needn't be nearer the real one than the gap without."], "structure": {"cell": {"a": 6.087, "c": 12.15}, "sites": [["Ti", "8c", 0, 0, 0.2438], ["Pt", "8d", 0.2412, 0.25, 0.125], ["Ga", "4a", 0, 0, 0], ["Sb", "4b", 0, 0, 0.5]], "relaxed_in": "r²SCAN", "starting_structure": "a calculated one from the Open Quantum Materials Database"}, "values": {"conductivity_W_per_m_K": 16, "conductivity_by_axis_W_per_m_K": {"a": 16, "b": 16, "c": 15}, "isotopically_pure_conductivity_W_per_m_K": 16, "conductivity_in_100_nm_grains_W_per_m_K": 6.7, "conductivity_by_axis_within_one_100_nm_grain_W_per_m_K": {"a": 6.9, "b": 6.9, "c": 6.4}, "frequency_below_which_heat_is_carried_in_100_nm_grains_cm-1": {"50%": 69, "90%": 130}, "percent_of_heat_by_the_lowest_three_branches_in_100_nm_grains": 63, "lattice_thermal_diffusivity_mm2_per_s": 7.6, "isochoric_heat_capacity_MJ_per_m3_K": 2.07, "heat_carriers": {"median_free_path_nm": 160, "median_speed_km_per_s": 2.4, "median_lifetime_ps": 47, "percent_of_heat_capacity_that_carries_half_the_heat": 0.76}, "frequency_below_which_heat_is_carried_cm-1": {"50%": 48, "90%": 104}, "percent_of_heat_by_frequency_cm-1": {"0 to 20": 11, "20 to 40": 32, "40 to 60": 18, "60 to 80": 20, "80 to 100": 8, "100 to 120": 6, "120 to 140": 2, "over 140": 4}, "percent_of_heat_by_branch": {"1": 27, "2": 21, "3": 34, "4": 2, "5": 2, "6": 1, "7 to 36": 13}, "modes_that_carry_the_most_heat": [{"branch": 3, "at": "q = (1/9, 0, 0)", "equivalent_wavevectors": 4, "frequency_cm-1": 28, "speed_km_per_s": 4.5, "lifetime_ps": 370, "percent_of_heat": 8.6}, {"branch": 3, "at": "q = (1/9, 0, 1/5)", "equivalent_wavevectors": 8, "frequency_cm-1": 40, "speed_km_per_s": 4.7, "lifetime_ps": 96, "percent_of_heat": 3.9}, {"branch": 3, "at": "q = (0, 0, 1/5)", "equivalent_wavevectors": 2, "frequency_cm-1": 25, "speed_km_per_s": 4.5, "lifetime_ps": 300, "percent_of_heat": 3.0}, {"branch": 1, "at": "q = (1/9, 0, 1/5)", "equivalent_wavevectors": 8, "frequency_cm-1": 17, "speed_km_per_s": 2.1, "lifetime_ps": 260, "percent_of_heat": 2.2}, {"branch": 2, "at": "q = (1/9, 0, 0)", "equivalent_wavevectors": 4, "frequency_cm-1": 17, "speed_km_per_s": 2.7, "lifetime_ps": 270, "percent_of_heat": 2.2}, {"branch": 1, "at": "q = (1/9, 0, 0)", "equivalent_wavevectors": 4, "frequency_cm-1": 16, "speed_km_per_s": 2.7, "lifetime_ps": 260, "percent_of_heat": 2.1}, {"branch": 3, "at": "q = (2/9, 1/9, 1/5)", "equivalent_wavevectors": 16, "frequency_cm-1": 68, "speed_km_per_s": 4.1, "lifetime_ps": 42, "percent_of_heat": 2.0}, {"branch": 3, "at": "q = (1/9, 1/9, 1/5)", "equivalent_wavevectors": 8, "frequency_cm-1": 50, "speed_km_per_s": 4.6, "lifetime_ps": 55, "percent_of_heat": 1.9}], "heat_capacity_weighted_anharmonic_linewidth_percent_of_frequency": 0.46, "cubic_forces_at_classical_thermal_displacements_percent_of_harmonic": 15, "four_phonon_percent_of_heat_carrying_phonons_scattering": 3, "tunnelling_percent_of_conductivity": 2}, "ground_state": {"method": "r²SCAN", "program": "dft", "energy_above_hull_meV_per_atom": 0, "magnetic_order": "none"}, "notes_on_the_results": {"notes": ["The conductivity would be 4% higher without four-phonon scattering, and 1% lower in the relaxation-time approximation.", "Our own correction for the longest sound waves, which phono3py's mesh samples poorly, gives 14% of the conductivity.", "The grains' walls are taken to scatter every phonon. The conductivity in grains includes 0.28 W/(m K) of tunnelling, which was calculated again with the walls' scattering added to the modes' widths. The values by axis within one grain include tunnelling.", "By the fitted force constants, the lowest optical mode at Γ is 95 cm⁻¹, with 72% of its kinetic energy on Pt and 25% on Sb; and the lowest mode of the waves that double the cell, at q = (1/2, 0, 1/2), is 66 cm⁻¹, with 61% of its kinetic energy on Pt and 28% on Sb. A mode can be low because its atoms are heavy, so these shares needn't show which atom is held most loosely.", "A separate calculation of its harmonic spectrum, by frozen waves, found no imaginary mode at its own wavevectors."]}, "run_times": {"this_property": ["Drawing of randomly displaced supercells: 1 s on 4 vCPUs (AMD EPYC).", "r²SCAN single point, 112 runs: from 8 s (36 atoms, 12 k-points) to 40 s (60 atoms, 16 k-points) on 16 vCPUs, summing to 35 min.", "r²SCAN single point, 10 runs (36 atoms, 9 k-points): 29 to 38 s each on 4 vCPUs (AMD EPYC), summing to 5.4 min.", "r²SCAN DFPT permittivity and Born charges with their ground state (12 atoms, 5×5×5 k-mesh, further k-points of its own for the field's response): 24 s on 16 vCPUs (AMD EPYC).", "phono3py and FourPhonon, phonon Boltzmann transport with three-phonon scattering and randomly sampled four-phonon processes, after a fit of force constants to given forces (12 atoms, 810 three-phonon q-points): 4.2 min on 16 vCPUs (AMD EPYC).", "Together these used 11 vCPU-hours."]}}